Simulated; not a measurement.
{"formula": "Fe3Rh12Zn", "space_group": "P4/mmm", "property": "relaxed structure and formation energy", "method": {"name": "r²SCAN", "program": "dft", "known_error": "On magnetic metals in our tests, it missed measured formation enthalpies by 0.08 eV per atom and volumes by 2% on average. Its competing phases and elements may have used any of our builds. Put on one zero, their energies agreed within 0.13 meV per atom in nine of ten, but about one magnetic run in fifty ended in another state."}, "notes": ["A learned potential took the relaxation's first steps, and DFT finished it. No distortion of lower symmetry was looked for, except any that an order of spins or orbitals brings, so the crystal may be unstable against one.", "The hull is built from a list of measured and predicted phases of these elements, in the same method. Most of those were relaxed by a learned potential and then loosely by DFT, which in a few left the potential's cell as it was.", "In our tests the cohesive energies of 22 transition metals missed by 0.4 eV per atom on average, and a compound carries its elements' errors in proportion.", "The states at the Fermi level are averaged over about 0.1 eV.", "A label such as Fe1 counts that element's sites, in the structure's order.", "The formation energy is relative to ferromagnetic bcc Fe, fcc Rh and hcp Zn.", "Our list of phases has no other structure of this formula, so none was compared.", "r²SCAN puts the magnetic metals Cr, Fe and Co too low in energy beside many of their compounds, so one that has been made can seem unstable, most of all where that element is among its competing phases. In our tests, the formation energies of CoSb, Co₂P, Zr₂Co, HfCo₂, FeGe, FeSi and Cr₃Si lay about 0.1 to 0.2 eV per atom above measured ones, but those of Pt's alloys with Cr or Fe (CrPt₃, FePt, FePt₃ and Fe₃Pt) lay about as far below.", "r²SCAN can give a metal moments that are too large, or that the real one lacks, and can choose the wrong order."], "caution": "Some of these results are doubtful; see the notes after them.", "values": {"formation_energy_eV_per_atom": -0.114, "energy_above_hull_meV_per_atom": 56, "cohesive_energy_eV_per_atom": 5.16, "band_gap_eV": 0.0, "states_at_fermi_level_per_eV_per_atom": 0.81, "unenhanced_sommerfeld_coefficient_mJ_per_K2_per_mol_of_atoms": 1.91, "density_g_per_cm3": 11.28, "volume_Å3_per_atom": 13.51, "magnetic_order": "antiferromagnetic", "kind_of_order_is_decided_in_this_method": false, "net_moment_μB_per_formula_unit": 0.0, "dimensions_of_bonding": 3, "is_polar": false, "nearest_neighbours_Å": {"Fe–Rh": 2.64, "Rh–Rh": 2.66, "Rh–Zn": 2.67}, "neighbours": {"Fe1 and Fe2": "12 Rh at 2.64 to 2.69 Å [cuboctahedron]", "Rh1, Rh3 and Rh4": "8 Rh at 2.66 to 2.67 Å and 4 Fe at 2.67 to 2.69 Å [cuboctahedron]", "Rh2": "4 Zn at 2.67 Å and 8 Rh at 2.70 Å [cuboctahedron]", "Rh5": "2 Fe at 2.64 Å, 8 Rh (6 at 2.67 and 2 at 2.70 Å) and 2 Zn at 2.70 Å [cuboctahedron]", "Zn": "12 Rh (4 at 2.67 and 8 at 2.70 Å) [cuboctahedron]"}, "shortest_distances_of_other_pairs_Å": {"Fe–Zn": 3.76, "Fe–Fe": 3.78, "Zn–Zn": 3.78}, "lowest_mixture_of_other_formulas": [{"formula": "Fe3Rh4Zn", "space_group": "R-3m", "share_of_atoms": 0.5, "formation_energy_eV_per_atom": -0.339, "structure_is_by_analogy": true}, {"formula": "Rh", "share_of_atoms": 0.5}], "energy_above_that_mixture_meV_per_atom": 56}, "structure": {"cell": {"a": 3.782, "c": 15.11}, "sites": [["Fe", "1a", 0, 0, 0], ["Fe", "2g", 0, 0, 0.2512], ["Rh", "1c", 0.5, 0.5, 0], ["Rh", "1d", 0.5, 0.5, 0.5], ["Rh", "2h", 0.5, 0.5, 0.2481], ["Rh", "4i", 0, 0.5, 0.1244], ["Rh", "4i", 0, 0.5, 0.3727], ["Zn", "1b", 0, 0, 0.5]], "relaxed_in": "r²SCAN", "before_relaxation": {"source": "a calculated one from the Alexandria database", "space_group": "P4/mmm", "cell": {"a": 3.813, "c": 15.231}, "sites": [["Fe", "1a", 0, 0, 0], ["Fe", "2g", 0, 0, 0.2503], ["Rh", "1c", 0.5, 0.5, 0], ["Rh", "1d", 0.5, 0.5, 0.5], ["Rh", "2h", 0.5, 0.5, 0.2479], ["Rh", "4i", 0, 0.5, 0.1242], ["Rh", "4i", 0, 0.5, 0.3715], ["Zn", "1b", 0, 0, 0.5]]}}, "notes_on_the_results": {"notes": ["The magnetic order is undecided, since the lowest states are too close to rank with confidence."]}, "run_times": {"relaxation_and_ground_state": ["The learned potential PET-OMat, first guess at the structure, which DFT may not use (16 atoms): 10 s on 4 vCPUs (AMD EPYC).", "r²SCAN single point, 4 runs (16 atoms): from 16 s (243 k-points, light settings) to 50 s (200 k-points, spin-polarised, light settings) on 4 vCPUs (Intel Xeon), summing to 2.2 min.", "r²SCAN single point, 21 runs (spin-polarised): from 7 s (16 atoms, 243 k-points, light settings) to 1.8 min (32 atoms, 648 k-points) on 16 vCPUs, summing to 13 min.", "r²SCAN relaxation, 8 runs (spin-polarised): from 23 s (16 atoms, 196 k-points, 5 steps) to 5.2 min (32 atoms, 648 k-points, 5 steps) on 16 vCPUs, summing to 13 min.", "r²SCAN single point with band energies (32 atoms, 648 k-points, bands at 77 k-points, spin-polarised): 3.5 min on 16 vCPUs (Intel Xeon).", "Together these used 8.0 vCPU-hours."]}}